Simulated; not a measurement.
{"formula": "C2H12F6N2O6P2U2", "space_group": "P-1", "property": "electronic permittivity and Born charges", "method": {"name": "HSE06 perturbation theory, with the ions held, on the structure from r²SCAN+rVV10, in its magnetic order", "program": "dft", "known_error": "In our tests of HSE06 on 15 magnetic insulators, beside four in which it gave no value or didn't finish, the electronic permittivity was typically 6% from the measured one, and no crystal's mean error was much over 10%, except in two compounds of Eu, whose values were 20 and 51% too high, but no tested crystal was molecular or hydrogen-bonded or was made of layers or chains."}, "notes": ["The indices and the reflectance, at normal incidence, hold well below the gap and above the vibrations, and the polarisability is by Clausius and Mossotti's relation. A single permittivity is a mean over directions, and the single index and the reflectance follow from the mean electronic permittivity. The principal indices are listed lowest first, and the birefringence is their spread.", "Tensors have x along a and y in the plane of a and b, and a Born tensor is that of the atom at its site's listed position, with a row for each direction of the field. An element's sites are numbered in the structure's order.", "The structure's stability wasn't tested in HSE06.", "The values leave out spin–orbit coupling.", "The remaining notes are on the crystal's structure and ground state.", "A partly filled 5f shell has several states in r²SCAN, and a calculation can end in one that is up to 0.1 eV per atom above the lowest, with another gap and another ranking of the magnetic orders.", "The ground state's moments on uranium are the spins alone, without the orbital moments that spin–orbit coupling brings. The real moments on uranium, and their order, may be quite different, or they may vanish.", "r²SCAN puts the filled 5f levels of uranium too high and the empty ones too low, so the real gap may be much wider than r²SCAN's.", "With spin–orbit coupling a gap in r²SCAN+rVV10 is usually too narrow, so it needn't be nearer the real one than the gap without.", "r²SCAN+rVV10 can choose the wrong magnetic order, or give one to a crystal that really has none."], "caution": "Some of these results are doubtful; see the notes after them.", "structure": {"cell": {"a": 6.305, "b": 7.205, "c": 7.768, "alpha": 90.41, "beta": 106.42, "gamma": 110.98}, "sites": [["N", "2i", 0.0955, 0.4336, 0.3087], ["H", "2i", -0.05, 0.2752, 0.4973], ["H", "2i", 0.0135, 0.3168, 0.2067], ["H", "2i", 0.1192, 0.5663, 0.2529], ["H", "2i", 0.2323, 0.6141, 0.6502], ["H", "2i", 0.2639, 0.4394, 0.3755], ["H", "2i", 0.3766, 0.1069, 0.4382], ["U", "2i", 0.4126, 0.2249, 0.8939], ["C", "2i", 0.0522, 0.5921, 0.5683], ["P", "2i", 0.2315, 0.0023, 0.2676], ["O", "2i", 0.0232, 0.0787, 0.7214], ["O", "2i", 0.2634, 0.156, 0.1329], ["O", "2i", 0.3115, 0.8321, 0.2356], ["F", "2i", 0.2805, 0.4904, 0.9556], ["F", "2i", 0.3128, 0.879, 0.8835], ["F", "2i", 0.4185, 0.3893, 0.6597]], "relaxed_in": "r²SCAN+rVV10", "starting_structure": "a measured one from the Crystallography Open Database"}, "values": {"electronic_permittivity": 2.67, "refractive_index": 1.64, "principal_refractive_indices": [1.593, 1.642, 1.67], "birefringence": 0.077, "reflectance_below_the_gap": 0.058, "electronic_polarisability_Å3_per_formula_unit": 26.8, "electronic_permittivity_tensor": [[2.75, 0.03, -0.04], [0.03, 2.69, -0.08], [-0.04, -0.08, 2.59]], "born_charges_e": [{"site": "N", "mean": -0.54, "tensor": [[-0.49, -0.09, 0.06], [-0.08, -0.65, -0.03], [0.1, 0.02, -0.47]]}, {"site": "H1", "mean": 0.09, "tensor": [[0.07, -0.01, 0.06], [0.01, 0.07, -0.05], [0.04, -0.05, 0.14]]}, {"site": "H2", "mean": 0.46, "tensor": [[0.45, 0.02, 0.07], [0.07, 0.53, 0.19], [0.1, 0.23, 0.4]]}, {"site": "H3", "mean": 0.5, "tensor": [[0.32, 0.14, 0.01], [0.14, 0.9, -0.12], [0.03, -0.2, 0.29]]}, {"site": "H4", "mean": 0.09, "tensor": [[0.05, -0.03, 0.01], [-0.06, 0.16, -0.01], [0.04, -0.01, 0.05]]}, {"site": "H5", "mean": 0.48, "tensor": [[0.57, 0.06, 0.06], [0.1, 0.43, -0.07], [0, -0.05, 0.43]]}, {"site": "H6", "mean": -0.24, "tensor": [[-0.28, -0.02, 0.03], [-0.02, -0.22, 0.03], [-0.03, 0.02, -0.21]]}, {"site": "U", "mean": 5.32, "tensor": [[5.43, 0.04, 0.12], [-0.02, 5.59, -0.41], [-0.29, -0.47, 4.93]]}, {"site": "C", "mean": 0.3, "tensor": [[0.36, 0.05, -0.18], [0, 0.13, 0.02], [-0.22, -0.03, 0.39]]}, {"site": "P", "mean": 3.24, "tensor": [[3.98, 0.01, -0.5], [0.05, 3.26, -0.62], [0.08, -0.54, 2.47]]}, {"site": "O1", "mean": -1.96, "tensor": [[-3.2, -0.96, -0.67], [-0.69, -1.37, -0.11], [-0.51, -0.16, -1.33]]}, {"site": "O2", "mean": -1.84, "tensor": [[-1.48, -0.38, 0.73], [-0.33, -1.81, 1.09], [0.61, 0.92, -2.24]]}, {"site": "O3", "mean": -1.9, "tensor": [[-2.65, 0.74, 0.65], [0.57, -1.87, -0.14], [0.4, 0.01, -1.18]]}, {"site": "F1", "mean": -1.34, "tensor": [[-1.04, 0.07, -0.12], [0.08, -2.05, -0.64], [-0.11, -0.46, -0.92]]}, {"site": "F2", "mean": -1.32, "tensor": [[-1.17, 0.44, -0.39], [0.23, -1.75, 0.14], [-0.34, 0.09, -1.04]]}, {"site": "F3", "mean": -1.34, "tensor": [[-0.94, -0.07, 0.05], [-0.05, -1.35, 0.73], [0.11, 0.67, -1.72]]}]}, "ground_state": {"method": "r²SCAN+rVV10", "program": "dft", "energy_above_hull_meV_per_atom": 40, "magnetic_order": "ferromagnetic", "kind_of_order_is_decided_in_this_method": false}, "notes_on_the_results": {"notes": ["Light that passes straight through the layers has indices of 1.636 and 1.660, which differ by 0.025.", "Where the gap without exact exchange is narrow or closed, as it is here, HSE06's electronic permittivity can be far off.", "The remaining notes are on the crystal's structure and ground state.", "The magnetic order is undecided, since the lowest states are too close to rank with confidence.", "The gap depends on the order: in r²SCAN+rVV10 and on the same k-points, another state, with opposed spins and no net moment, has a gap that is 0.05 eV wider."]}, "run_times": {"this_property": ["HSE06 single point (32 atoms, 36 k-points, spin-polarised): 19 min on 16 vCPUs (Intel Xeon).", "HSE06 DFPT permittivity and Born charges with their ground state (32 atoms, 36 k-points, spin-polarised): 58 min on 32 vCPUs (Intel Xeon).", "Together these used 36 vCPU-hours."]}}